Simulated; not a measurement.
{"formula": "BaIn2O4", "space_group": "P2_1/m", "property": "self-trapping of a carrier as a small polaron", "of": {"carrier": "electron"}, "method": {"name": "r²SCAN supercell at one k-point, searched from several distortions in PBEsol, with the carrier's self-interaction avoided by taking its energy from an orbital of the distorted, neutral cell and its forces from a run with a twentieth of it", "program": "VASP 6.6.1, with our DFT code for the permittivities", "known_error": "In 34 cases in oxides and halides, of which only three were free holes, it agreed with measurement on whether a carrier traps itself."}, "notes": ["A starting distortion around a single atom was calculated for In, and for no other element.", "Only a few of the crystal's bonds and sites were distorted, so a trap elsewhere isn't ruled out.", "The remaining notes are on the crystal's structure and ground state.", "The gap in r²SCAN is typically 20 to 30% too narrow, by our tests."], "values": {"trapping_energy_eV": 0.0}, "structure": {"cell": {"a": 6.379, "b": 4.352, "c": 8.09, "beta": 101.19}, "sites": [["Ba", "2e", 0.2315, 0.25, 0.4267], ["In", "2e", 0.3457, 0.25, 0.8684], ["In", "2e", 0.8442, 0.25, 0.8883], ["O", "2e", 0.0396, 0.25, 0.6946], ["O", "2e", 0.1454, 0.25, 0.0702], ["O", "2e", 0.5593, 0.25, 0.6895], ["O", "2e", 0.6376, 0.25, 0.0693]], "relaxed_in": "r²SCAN", "starting_structure": "a calculated one from the Open Quantum Materials Database"}, "ground_state": {"method": "r²SCAN", "program": "our DFT code", "energy_above_hull_meV_per_atom": 0, "magnetic_order": "none"}, "notes_on_the_results": {"notes": ["The supercell has 70 atoms, and its images lie 10.2 Å apart. In that cell, at one mean-value k-point, away from Γ, VASP relaxed three starting distortions with PBEsol, in which none bound the electron, and then the likeliest of them with r²SCAN. In r²SCAN, at that k-point, the undistorted cell's lowest empty orbital is 49% on O, 43% on In and 8% on Ba, counting only what lies within spheres about the atoms, which would miss much of it if it is s-like.", "No self-trapped electron was found. From the likeliest starting structure it spread too far to count as localised in both functionals, even when the forces that it exerts on the atoms were artificially increased. So the trapping energy is given as 0. A large polaron, wider than the cell, isn't ruled out."]}, "run_times": {"this_property": ["Our DFT code, r²SCAN single point (14 atoms, 48 k-points): 9 s on 4 vCPUs (AMD EPYC).", "Our DFT code, r²SCAN DFPT Γ-point phonons, permittivity and Born charges with their ground state (14 atoms, 72 k-points, further k-points of its own for the field's response): 38 s on 16 vCPUs (AMD EPYC).", "pydefect, finite-size charge corrections, 3 runs: 2 to 4 s each on 4 vCPUs (AMD EPYC), summing to 9 s."]}}